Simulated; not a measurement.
{"formula": "Li2Pt3B", "space_group": "P4_332", "property": "relaxed structure and ground state", "method": {"name": "B3LYP", "program": "dft", "in_general": "The crystal is relaxed with density functional theory in a plane-wave PAW code, using B3LYP, a hybrid functional that was fitted to molecules, with a fifth of exact exchange, with spin. DFT starts from a learned potential's guess (PET-MAD or PET-OMat) where that lies near the starting structure, and from the starting structure too where the guess goes far. A few collinear magnetic orders are tried wherever a moment survives, and the relaxation keeps the starting symmetry unless such an order lowers it. All this is at 0 K, for perfectly ordered crystals, without zero-point energy, spin–orbit coupling, a Hubbard U or long-range dispersion forces. Here r²SCAN relaxes each crystal first and searches its magnetic orders. B3LYP then relaxes it again on a coarser k-mesh, and its energy is corrected to the usual mesh by the change that r²SCAN shows between the two. In HSE06, where we tested it, that leaves an error of about 2 meV per atom in an insulator, and up to 20 in a metal. Where both functionals give a crystal no moments and a gap of over 0.15 eV, and r²SCAN shows that the coarser mesh displaces its structure, that is corrected in the same way."}, "notes": ["B3LYP began from r²SCAN's result, and ran on a coarser k-mesh. Its energy is corrected to the usual mesh by the change that r²SCAN shows between the two, which in a metal leaves it uncertain by 5 to 20 meV per atom."], "values": {"volume_Å3_per_atom": 13.56, "density_g_per_cm3": 12.45, "formation_energy_eV_per_atom": -0.735, "band_gap_eV": 0.0, "magnetic_order": "none"}, "structure": {"cell": {"a": 6.879}, "sites": [["Li", "8c", 0.4469, 0.4469, 0.4469], ["Pt", "12d", 0.125, 0.6886, 0.5614], ["B", "4a", 0.125, 0.125, 0.125]], "relaxed_in": "B3LYP", "starting_structure": "a measured one from the Crystallography Open Database", "before_relaxation": {"space_group": "P4_332", "cell": {"a": 6.755}, "sites": [["Li", "8c", 0.457, 0.457, 0.457], ["Pt", "12d", 0.125, 0.6921, 0.5579], ["B", "4a", 0.125, 0.125, 0.125]]}}, "measured": ["Measured at an unlisted temperature: a = 6.755 Å (Eibenstein and Jung, Journal of Solid State Chemistry, 1997; COD 1511225). The relaxed volume is 5.6% larger. In the measured cell, the relaxed fractional coordinates put every atom within 0.12 Å of its measured place. One Pt atom's 2 nearest Li in the measured crystal lie at a mean of 2.63 Å, and in the relaxed one the same atoms lie at a mean of 2.79 Å. Either the calculation or the measurement may be at fault, since published coordinates are often much less sure than the cell."], "notes_on_the_results": {"notes": ["Relaxed Li₂Pt₃B: space group P4_332, 24 atoms in the primitive cell, 13.56 Å³ per atom, 12.45 g/cm³", "Neighbours: Li has 3 Li at 2.63 Å and 9 Pt (3 at 2.79, 3 at 2.85 and 3 at 2.88 Å). Pt has 2 B at 2.19 Å (148° apart), 6 Li (2 at 2.79, 2 at 2.85 and 2 at 2.88 Å) and 4 Pt at 2.79 Å. B has 6 Pt at 2.19 Å.", "Formation energy: −0.735 eV per atom, from bcc Li (space group Im-3m), fcc Pt (space group Fm-3m, ferromagnetic in the lowest state that our search found in B3LYP, unlike the real metal) and α-rhombohedral B (space group R-3m).", "Magnetism: no moments. No lower state with moments came from a search in r²SCAN, or from a start with high spins in B3LYP.", "r²SCAN had relaxed the crystal to 13.03 Å³ per atom.", "Band gap (B3LYP): none, so it is a metal."]}, "run_times": {"this_calculation": ["r²SCAN single point, 6 runs (24 atoms): from 14 s (54 k-points) to 30 s (108 k-points, spin-polarised, light settings) on 4 vCPUs (AMD EPYC), summing to 2.2 min.", "r²SCAN single point (24 atoms, 500 k-points): 12 s on 16 vCPUs (AMD EPYC).", "r²SCAN relaxation (24 atoms, 128 k-points, 4 steps): 10 s on 16 vCPUs (AMD EPYC).", "B3LYP single point (24 atoms, 54 k-points): 6.1 min on 16 vCPUs (Intel Xeon).", "B3LYP single point, 2 runs (24 atoms, 54 k-points, spin-polarised): 2.4 to 5.3 min each on 32 vCPUs.", "B3LYP relaxation (24 atoms, 54 k-points, 6 steps): 6.8 min on 16 vCPUs (AMD EPYC).", "Together these used 7.8 vCPU-hours."]}}